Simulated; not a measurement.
{"subject": "Segregation of Ti in place of Mo to the coincidence interface of tetragonal MoSi2(110) with β-Si3N4(0001)", "series": ["Guests in place of Mo at the coincidence interface of tetragonal MoSi2(110) with β-Si3N4(0001), in which the guest changes", "Ti in place of Mo at the interfaces of MoSi2 (C11b), in which the other material or the faces that meet changes"], "method": "Plane-wave PAW r²SCAN, at a cutoff of 510 eV, with no spin–orbit coupling, zero-point energy or entropy. The periodic cell has 110 sites and one guest for every 0.53 nm² of the interface, 7.8 Å from its images. Its size is fixed, and its second interface, whose atoms are held, is 13.6 Å away across the MoSi2. The learned potential PET-MAD proposed forms at the interface from 36 starts. r²SCAN relaxed 6 of those forms, mostly the likeliest to be lowest. The perfect crystal, in a cell of 81 sites, was searched likewise. Throughout, the perfect crystal included, the guest replaces one Mo atom. It may prefer another sort of site, which isn't compared here. A guest beside a vacancy wasn't tried, and a large one may lie lower there. Nor was it tried on the sites of the Si3N4 or inside that, where it may lie lower. Relaxations ran to 0.015 eV/Å, looser than the program's default, on 6 k-points with a Gaussian smearing of 0.25 eV. Each energy is a single point on 42 k-points, at a smearing of 0.15 eV, with a search for lower electronic states, extrapolated to no smearing. In those the program solves a few k-points and interpolates to the rest, which isn't its default, and the search's trials take a coarser mesh. The other cells' meshes are about as dense. The other methods are such single points on r²SCAN's lowest structures, scaled to their own volume of MoSi2: PBEsol (480 eV, lengths × 0.9978) and RPBE (480 eV, lengths × 1.0101). Neighbours are an element's atoms up to 1.25 times as far as its nearest. A segregation energy is a form's energy less that of the guest's lowest form in the perfect crystal, so a negative one means that the interface binds it. The perfect crystal's lowest form was also relaxed in r²SCAN in a cell of 432 sites. That changes its lowest energy by -0.06 eV in r²SCAN, -0.03 eV in PBEsol and -0.03 eV in RPBE, and the segregation energies count from there. Whether the guest would dissolve or precipitate isn't tested.", "known_errors": "In our tests on 6 cases at interfaces, twice the area moved the lowest segregation energy by 0.04 eV on average (8% of the mean size, and at most 0.11 eV), and the change in the work of separation by 0.07 eV on average (8% of the mean size, and at most 0.18 eV). Harder searches on other potentials found a form over 0.05 eV lower, in the bulk or at the interface, in none of 20 random cases, and on the faces in 4 of 20. None of those tests had a compound wire or SiO2. In MoSi2 and WSi2 a defect's energy can converge slowly with the cell's size. So a weak binding's sign may differ at a lower coverage. ", "lab_check": "Too few measurements could be compared to pass or fail our segregation energies at interfaces. Against the only one, a loosely measured enthalpy at Al's interface with Al₂O₃, r²SCAN bound the guest too weakly, by 57% of the measured size.", "clean_interface": {"method": "r²SCAN", "surface_cells_of_wire_and_partner": [3, 1], "angle_between_their_shortest_lattice_vectors_deg": 29.9, "wire_strain_percent": 0, "partner_principal_strains_percent": [3.1, 2.8], "wire_thickness_A": 13.6, "partner_thickness_A": 12.1, "wire_atoms_in_a_full_layer": 9, "wire_atoms_added_at_the_interface": 0, "wires_outer_layers": [{"atoms": 9, "spacing_from_the_partners_first_layer_A": 2.05}], "pairs_across_the_interface": {"Mo-N": {"shortest_A": 2.8}, "Mo-Si": {"shortest_A": 2.46, "within_3.18_A": {"pairs_per_nm2": 5.6, "mean_A": 2.51}}, "Si-N": {"shortest_A": 1.77, "within_2.18_A": {"pairs_per_nm2": 7.5, "mean_A": 1.89}}, "Si-Si": {"shortest_A": 2.51, "within_2.66_A": {"pairs_per_nm2": 7.5, "mean_A": 2.57}}}, "work_of_separation_J_m2": 2.25, "work_of_adhesion_against_a_perfect_face_J_m2": 2.25, "work_of_parting_one_layer_within_the_wire_J_m2": 3.57, "found_by": "learned potentials' searches over translations and the number of the wire's formula units, with the lowest forms relaxed in r²SCAN. The orientation and termination were chosen, and the interface was kept sharp."}, "in_the_perfect_crystal": [{"form": "in place of Mo", "r²SCAN": {"site_without_the_guest": {"neighbours": "10 Si at a mean 2.60 Å and 4 Mo at a mean 3.20 Å", "Voronoi_volume_A3": 13.3}, "guest_to_neighbours_A": {"Si": [2.59, 2.59, 2.6, 2.6, 2.6, 2.6, 2.6, 2.6, 2.6, 2.6], "Mo": [3.22, 3.22, 3.22, 3.22]}, "guest_Voronoi_volume_A3": 13.2, "largest_move_of_the_host_A": 0.03, "guest_Bader_charge_e": 1.19}}], "at_the_interface": [{"form": "in place of Mo, 3.4 Å from the plane", "such_places_per_nm2": 1.88, "r²SCAN": {"site_without_the_guest": {"neighbours": "10 Si at a mean 2.66 Å and 4 Mo at a mean 3.18 Å", "Voronoi_volume_A3": 13.9}, "guest_to_neighbours_A": {"Si": [2.63, 2.65, 2.66, 2.67, 2.67, 2.69, 2.7, 2.8, 2.82, 2.95], "Mo": [2.8, 2.92, 3.35, 3.38]}, "guest_Voronoi_volume_A3": 14.5, "largest_move_of_the_host_A": 0.49, "guest_Bader_charge_e": 1.32, "segregation_energy_eV": -0.44}}, {"form": "in place of Mo, 3.4 Å from the plane", "such_places_per_nm2": 1.88, "r²SCAN": {"site_without_the_guest": {"neighbours": "10 Si at a mean 2.65 Å and 4 Mo at a mean 3.16 Å", "Voronoi_volume_A3": 13.7}, "guest_to_neighbours_A": {"Si": [2.52, 2.6, 2.62, 2.62, 2.63, 2.65, 2.67, 2.67, 2.68, 3.05], "Mo": [2.98, 3.11, 3.2, 3.23]}, "guest_Voronoi_volume_A3": 14.0, "largest_move_of_the_host_A": 0.08, "guest_Bader_charge_e": 1.28, "segregation_energy_eV": -0.14}}, {"form": "in place of Mo, 1.2 Å from the plane (the roomiest site)", "such_places_per_nm2": 1.88, "r²SCAN": {"site_without_the_guest": {"neighbours": "9 Si at a mean 2.63 Å, 5 N at a mean 3.45 Å and 2 Mo at a mean 3.18 Å", "Voronoi_volume_A3": 14.4}, "guest_to_neighbours_A": {"Si": [2.52, 2.57, 2.59, 2.63, 2.63, 2.66, 2.66, 2.86, 2.92], "N": [3.0, 3.32, 3.33, 3.6, 3.6], "Mo": [3.22, 3.31]}, "guest_Voronoi_volume_A3": 15.1, "largest_move_of_the_host_A": 0.16, "guest_Bader_charge_e": 1.25, "segregation_energy_eV": -0.13}}, {"form": "in place of Mo, 3.4 Å from the plane", "such_places_per_nm2": 1.88, "r²SCAN": {"site_without_the_guest": {"neighbours": "10 Si at a mean 2.62 Å and 4 Mo at a mean 3.20 Å", "Voronoi_volume_A3": 13.5}, "guest_to_neighbours_A": {"Si": [2.56, 2.59, 2.64, 2.64, 2.64, 2.65, 2.67, 2.68, 2.7, 2.86], "Mo": [2.91, 3.14, 3.22, 3.25]}, "guest_Voronoi_volume_A3": 13.9, "largest_move_of_the_host_A": 0.39, "guest_Bader_charge_e": 1.3, "segregation_energy_eV": -0.08}}, {"form": "in place of Mo, 1.1 Å from the plane", "such_places_per_nm2": 1.88, "r²SCAN": {"site_without_the_guest": {"neighbours": "9 Si at a mean 2.63 Å, 2 N at a mean 3.14 Å and 2 Mo at a mean 3.23 Å", "Voronoi_volume_A3": 14.4}, "guest_off_that_site_A": 0.51, "guest_to_neighbours_A": {"N": [2.11], "Si": [2.58, 2.62, 2.74, 2.74, 2.79, 2.83, 2.87, 2.93, 2.95]}, "guest_Voronoi_volume_A3": 14.9, "largest_move_of_the_host_A": 0.72, "guest_Bader_charge_e": 1.38, "segregation_energy_eV": 0.01}}, {"form": "in place of Mo, 1.3 Å from the plane (the tightest site)", "such_places_per_nm2": 1.88, "r²SCAN": {"site_without_the_guest": {"neighbours": "9 Si at a mean 2.54 Å and 2 Mo at a mean 3.09 Å", "Voronoi_volume_A3": 13.1}, "guest_off_that_site_A": 0.32, "guest_to_neighbours_A": {"Si": [2.57, 2.6, 2.61, 2.62, 2.67, 2.7, 2.73, 3.05, 3.09], "Mo": [3.1, 3.18], "N": [3.41, 3.47, 3.54, 3.65, 3.81]}, "guest_Voronoi_volume_A3": 16.2, "largest_move_of_the_host_A": 0.88, "guest_Bader_charge_e": 1.28, "segregation_energy_eV": 0.03}}], "lowest_form": {"segregation_energy_eV": {"r²SCAN": -0.44, "PBEsol": -0.25, "RPBE": -0.39}, "agreement": "The methods agree on the sign. In r²SCAN, PBEsol and RPBE the interface binds the guest. They span 0.19 eV, or 43% of the largest."}, "cohesion": {"method": "The cell is parted between its two materials by 13 Å of vacuum, with a dipole correction, and relaxed. The change in the work of separation is the guest's energy on the faces less that in its lowest form at the interface (Rice and Wang's measure), so a positive one strengthens it and a negative one embrittles it. This is ideal brittle parting, with no plasticity, and it matters only as far as the guest gathers there. r²SCAN relaxed 2 of the potential's forms on the faces. The two materials stay joined at the cell's second interface.", "lab_check": "This sort missed its lab check, of the sign of a guest's effect on adhesion. With the guest in the lowest form that counted on either face, r²SCAN (in some cases r²SCAN+rVV10) had the right sign in 12 of 13 cases where it lowers a measured adhesion, and in 6 of 11 where it raises one (3 of 11 before we found values on oxides' faces unsound, and stopped counting them). With the guest kept on the wire's face those were 9 of 13 and 9 of 11. Most of the measurements are loose, and a bare face can be far more reactive than a real one.", "doubts": ["Some of these results are doubtful; see the notes after them."], "with_the_guest_on_the_face_of_the_wire": {"form": "in place of Mo, in the outermost plane of the face of MoSi2", "r²SCAN": {"site_without_the_guest": {"neighbours": "8 Si at a mean 2.59 Å and 2 Mo at a mean 3.15 Å"}, "guest_to_neighbours_A": {"Si": [2.63, 2.63, 2.65, 2.65, 2.65, 2.65, 2.68, 2.68], "Mo": [3.28, 3.29]}, "largest_move_of_the_host_A": 0.08, "guest_Bader_charge_e": 1.23, "change_in_work_function_eV": -0.22, "segregation_energy_eV": -0.81}, "change_in_work_of_separation_eV_per_guest": {"r²SCAN": -0.37, "PBEsol": -0.49, "RPBE": -0.34}, "at_this_coverage": {"r²SCAN": {"J_m2": -0.11, "percent_of_the_clean_work": -5.0}}, "agreement": "The methods agree on the sign. In r²SCAN, PBEsol and RPBE it lowers the work of this parting, which may not be the easiest. They span 0.15 eV, or 31% of the largest."}, "with_the_guest_on_the_face_of_the_other_material": "No form there counted, so there's no value, though that parting may be the easier one.", "notes_on_the_results": {"doubts": ["So its faces are metastable, and the value of a guest that disturbs them is unsure by up to about 0.3 eV."]}}, "structure": {"about": "The lowest form at the interface, relaxed in r²SCAN, in Å, from the guest outwards. The interface is normal to z.", "cell": [[6.765, 3.918, 0.0], [-6.787, 3.918, 0.0], [-1.081, -1.004, 25.682]], "atoms": "Ti 0.00 0.00 0.00; Si -2.24 -1.33 -0.29; Si -2.27 1.33 -0.29; Si 2.31 1.30 -0.26; Si 0.03 2.65 -0.27; Si 0.04 -2.66 -0.28; Si 2.32 -1.33 -0.27; Si 1.33 0.57 2.28; Mo -1.00 1.86 1.84; Si 1.12 0.66 -2.49; Si -1.11 -0.63 -2.51; Mo 1.14 -1.96 1.83; Si -1.25 -0.88 2.52; Mo 1.12 -1.92 -2.51; Mo -1.12 1.96 -2.52; Si -3.34 0.58 1.90; Si -1.06 -3.36 1.90; Si -3.40 0.66 -2.52; Si 3.40 -0.63 -2.53; Si 1.13 3.28 -2.55; Mo -3.37 -2.03 1.88; Si 3.54 -0.87 2.45; N 1.26 0.57 4.17; Si 0.66 -1.17 4.21; Mo -4.47 0.00 -0.34; N -1.07 -0.86 4.27; Mo 4.56 -0.01 -0.32; Si 0.05 1.93 4.23; Mo 3.38 1.97 -2.54; Mo -0.02 0.03 -4.75; Si 3.08 0.93 4.21; Si -2.28 -1.27 -4.75; Si 2.24 -1.27 -4.78; Si -0.01 -2.57 -4.80; Si 2.24 1.35 -4.79; Si -0.04 2.64 -4.80; Si -2.27 1.34 -4.82; N 3.67 -0.73 4.23; Si -2.17 -0.81 5.59; Si -5.48 -0.48 2.54; N -0.87 1.95 5.69; N 1.10 -1.98 5.66; Si 5.64 0.66 -2.51; N -3.27 0.56 5.45; Si -2.61 2.20 5.57; Mo 4.50 0.03 -4.75; Mo -4.54 0.04 -4.76; N -3.21 -2.23 5.68; Si 1.09 0.70 -7.00; Si -1.18 -0.61 -6.99; N -5.66 -0.61 4.29; N 1.28 0.55 7.00; Si 0.57 -1.08 7.05; N -1.18 -0.88 7.04; Mo 1.09 -1.91 -6.97; Si 0.21 1.97 7.06; Mo -1.18 2.02 -7.00; Si -5.02 0.31 5.58; Si 3.04 0.75 7.06; Si 3.35 -0.61 -7.04; Si 1.08 3.33 -7.05; Si -3.44 0.71 -7.13; Mo 3.33 2.03 -6.96; N 3.76 -0.87 7.04; N 1.06 -1.95 8.48; N -0.75 1.98 8.51; Si -2.17 -0.89 8.48; N -5.51 -0.51 7.05; Si 5.58 0.70 -7.05; N -3.23 0.54 8.45; Si -2.51 2.16 8.46; Mo -0.08 0.09 -9.10; N -3.20 -2.34 8.50; Si -0.07 -2.47 -9.17; Si 2.26 1.38 -9.14; Si -2.24 1.39 -9.45; Si -4.99 0.35 8.46; Si 0.11 2.60 -9.62; Si 0.60 -1.09 9.92; N -1.16 -0.91 9.90; N 1.31 0.53 9.94; Si 2.00 -1.10 -9.82; Si 0.26 1.95 9.94; Si -2.32 -1.36 -9.84; Mo 4.48 0.07 -9.19; Mo -4.60 0.13 -9.31; Si 3.08 0.72 9.92; N 3.81 -0.90 9.91; N -5.48 -0.52 9.90; Si -0.90 0.11 -11.47; N 1.12 -1.98 11.34; N -0.72 1.95 11.39; Si -2.13 -0.91 11.35; N -2.08 1.52 -11.46; Si -2.48 2.14 11.34; N 0.30 3.03 -11.41; N -2.04 -1.21 -11.59; N -3.19 0.52 11.38; N 2.30 -1.09 -11.56; N -3.17 -2.34 11.34; Si -3.83 1.21 -11.55; Si -4.95 0.32 11.32; Si 5.31 -0.65 -11.47; N -1.06 -0.91 12.73; Si 0.68 -1.12 12.80; N 2.42 1.51 -12.76; Si 3.09 0.75 12.79; Si 1.35 2.91 -12.83; N 3.81 -0.87 12.72; N -5.45 -0.60 12.71"}, "run_times": ["relaxations with the learned potential PET-MAD, which propose the guest's sites, 3 runs (81 to 110 atoms): 42 to 251 s each on 16 vCPUs (AMD EPYC).", "r²SCAN relaxation, 17 runs (81 to 110 atoms): 53 to 365 s each on 8 vCPUs (AMD EPYC, AMD EPYC 9755, Intel Xeon).", "r²SCAN single point, with a search for lower electronic states, in the DFT code, 14 runs (81 to 110 atoms): 231 to 1,288 s each on 8 vCPUs (AMD EPYC, AMD EPYC 9755, Intel Xeon).", "PBEsol stresses of the perfect crystal, for its lattice, in the DFT code (3 atoms): 20 s on 16 vCPUs (AMD EPYC).", "PBEsol single point, with a search for lower electronic states, in the DFT code, 9 runs (81 to 110 atoms): 135 to 595 s each on 8 vCPUs (AMD EPYC, AMD EPYC 9755, Intel Xeon).", "RPBE stresses of the perfect crystal, for its lattice, in the DFT code (3 atoms): 19 s on 16 vCPUs (AMD EPYC).", "RPBE single point, with a search for lower electronic states, in the DFT code, 9 runs (81 to 110 atoms): 134 to 681 s each on 8 vCPUs (AMD EPYC, AMD EPYC 9755, Intel Xeon, Intel Xeon 6975P-C).", "rev-vdW-DF2 stresses of the perfect crystal, for its lattice, in the DFT code (3 atoms): 36 s on 16 vCPUs (Intel Xeon).", "rev-vdW-DF2 single point, with a search for lower electronic states, in the DFT code, 2 runs (81 atoms): 227 to 248 s each on 8 vCPUs (AMD EPYC, Intel Xeon).", "r²SCAN relaxation (432 atoms): 17 s on one H100.", "r²SCAN single point, with a search for lower electronic states, in the DFT code, 2 runs (432 atoms): 69 to 109 s each on one H100.", "PBEsol single point, with a search for lower electronic states, in the DFT code, 2 runs (432 atoms): 28 to 30 s each on one H100.", "RPBE single point, with a search for lower electronic states, in the DFT code, 2 runs (432 atoms): 31 to 33 s each on one H100.", "rev-vdW-DF2 single point, with a search for lower electronic states, in the DFT code, 2 runs (432 atoms): 33 to 35 s each on one H100."]}